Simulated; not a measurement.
{"formula": "C20H14O2", "space_group": "P-1", "property": "point defect", "of": {"defect": "F on O's site"}, "method": {"name": "DD-RSH-CAM supercell at one k-point, with the atoms held where r²SCAN+rVV10 left them after a search in PBEsol, and corrected for its size", "program": "VASP 6.6.1, with our DFT code for the band gap and the permittivities, and pydefect 0.10.1 for the correction", "known_error": "Seventeen donors' levels were 0.19 eV from measured ones on average, but the six deeper than 0.1 eV were 0.4 off and the worst 1.7."}, "notes": ["Charges from +1 to −1 were calculated, in a supercell of 108 atoms whose images lie 9.9 Å apart. There, at one mean-value k-point, away from Γ, VASP relaxed ten defect structures with PBEsol, and then, with r²SCAN+rVV10, the best at each charge that the defect held. A relaxation stops, often at its first step in the second functional, once it is predicted to gain under 4 meV more in the first or 8 meV in the second, and that gain is counted. One that runs out of steps may have up to 50 meV left. The size correction (after Kumagai and Oba) uses a static permittivity of 2.8 to 4.4 by axis.", "Only the nearest neighbours are listed, so longer bonds may be left out.", "In our tests on nine oxides of Zn, Cd or main-group metals, DD-RSH-CAM's gap was always wider than the measured one, by 0.7 eV on average. So this gap may be too wide, and levels may lie nearer one edge or both than is given.", "The remaining notes are on the crystal's structure and ground state.", "In a crystal of molecules, the gap in r²SCAN+rVV10 was typically 35 to 45% narrower than by G₀W₀ in our tests."], "caution": "Some of these results are doubtful; see the notes after them.", "values": {"host_band_gap_eV": 4.95, "stable_charges": [1, 0], "further_charges_may_be_stable": true, "transition_levels": [{"charges": "+1/0", "above_valence_band_eV": 2.06, "below_conduction_band_eV": 2.89}]}, "structure": {"cell": {"a": 6.359, "b": 7.184, "c": 8.686, "alpha": 68.93, "beta": 82.37, "gamma": 63.92}, "sites": [["C", "2i", 0.0099, 0.1834, 0.1372], ["C", "2i", 0.0321, 0.2068, 0.2852], ["C", "2i", 0.1636, 0.213, 0.0104], ["C", "2i", 0.2087, 0.262, 0.3074], ["C", "2i", 0.2454, 0.2656, 0.4713], ["C", "2i", 0.3407, 0.2658, 0.0328], ["C", "2i", 0.3538, 0.589, 0.3617], ["C", "2i", 0.363, 0.2909, 0.1799], ["C", "2i", 0.3753, 0.3898, 0.4825], ["C", "2i", 0.4787, 0.6972, 0.3788], ["H", "2i", 0.0836, 0.8211, 0.6144], ["H", "2i", 0.1258, 0.862, 0.878], ["H", "2i", 0.1479, 0.1945, 0.8943], ["H", "2i", 0.2342, 0.6616, 0.2568], ["H", "2i", 0.4621, 0.2867, 0.9354], ["H", "2i", 0.463, 0.8519, 0.2863], ["H", "2i", 0.5051, 0.326, 0.1981], ["O", "2i", 0.1784, 0.1618, 0.5972]], "relaxed_in": "r²SCAN+rVV10", "starting_structure": "a measured one from the Crystallography Open Database"}, "ground_state": {"method": "r²SCAN+rVV10", "program": "our DFT code", "energy_above_hull_meV_per_atom": 198, "magnetic_order": "none"}, "notes_on_the_results": {"notes": ["VASP then ran DD-RSH-CAM on three of the defect's structures and on the perfect cell, with the atoms held. Those are the states that were stable in r²SCAN or might become so, and the hybrid hasn't tested any other charge. The valence-band top is the perfect cell's highest level, moved by r²SCAN's step from its k-point to the true top, and the gap of 4.9 eV is DD-RSH-CAM's by our DFT code. DD-RSH-CAM's share of exact exchange falls from 100% at short range to 32% at long range, which is the inverse of the crystal's electronic permittivity, and is half way between at 0.4 Å.", "A charge of −1 isn't counted, since its last carriers may belong to the host, and stay near the defect only in so small a cell. But it may be a real state of the defect.", "As the Fermi level rises through the gap, the defect's charge seems to go from +1 to 0, then −1. (+1/0) lies 2.06 eV above the valence-band top and 2.89 eV below the conduction-band bottom. (0/−1) isn't settled, and came out 4.51 eV above the valence-band top and 0.44 eV below the conduction-band bottom.", "Counting from the valence-band top, the study from r²SCAN+rVV10's energies, in HSE06's gap of 3.6 eV, has (+1/0) at 1.35 eV. That puts (+1/0) 2.22 eV below HSE06's conduction-band bottom.", "At a charge of +1, it has 1 C at 1.34 Å, where O had 1 C at 1.23 Å. At a charge of 0, with one unpaired electron, it has 1 C at 1.38 Å, where O had 1 C at 1.23 Å. At a charge of −1, it has 1 C at 1.41 Å, where O had 1 C at 1.23 Å.", "At a charge of +1, DD-RSH-CAM leaves a force of 1.7 eV/Å, net of any in the perfect cell, on an atom, so that state might gain up to some tenths of an eV by relaxing.", "At a charge of −1 the extra electrons spread widely from each of the search's usual starting structures that settled in PBEsol, whose conduction band lies too low. A DX centre isn't ruled out.", "The remaining notes are on the crystal's structure and ground state.", "Its volume ends 9% smaller than in the measured structure from which it began. The calculation leaves out thermal and zero-point expansion."]}, "run_times": {"this_property": ["Our DFT code, r²SCAN DFPT permittivity and Born charges with their ground state (36 atoms, 60 k-points, further k-points of its own for the field's response): 28 s on 16 vCPUs (Intel Xeon).", "Our DFT code, RPA@r²SCAN dielectric matrix at one q-point with its ground state (36 atoms, 4 k-points, 1,387 empty bands, 150 eV screening cutoff): 91 s on 16 vCPUs (Intel Xeon).", "Our DFT code, DD-RSH-CAM single point (36 atoms, 32 k-points): 3.3 min on 16 vCPUs (Intel Xeon).", "Our DFT code, DD-RSH-CAM's screened stand-in single point with band energies (36 atoms, 32 k-points, bands at 1 k-point): 3.5 min on 16 vCPUs (Intel Xeon).", "Our DFT code, r²SCAN single point, 2 runs (36 atoms): 6 s (32 k-points) and 9 s (120 k-points) on 16 vCPUs (AMD EPYC).", "Our DFT code, r²SCAN single point with band energies, 4 runs (36 atoms): from 8 s (32 k-points, bands at 38 k-points) to 12 s (32 k-points, bands at 118 k-points) on 16 vCPUs (AMD EPYC), summing to 37 s.", "Our DFT code, HSE06 single point with band energies (36 atoms, 32 k-points, bands at 1 k-point): 3.3 min on 16 vCPUs (AMD EPYC).", "Our DFT code, r²SCAN DFPT Γ-point phonons, permittivity and Born charges with their ground state (36 atoms, 60 k-points, further k-points of its own for the field's response): 89 s on 16 vCPUs (AMD EPYC).", "pydefect, finite-size charge corrections, 11 runs: 2 to 3 s each on 4 vCPUs, summing to 23 s.", "Its runs, timed or not, include those on the perfect crystal, and the semilocal search for the defect's structures."]}}